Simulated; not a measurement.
{"formula": "SrSbAs", "space_group": "P2_1/m", "property": "plasma frequency and Fermi velocity", "method": {"name": "r²SCAN+rVV10", "program": "The DFT code and BoltzTraP2 26.3.1", "known_error": "In our tests on 28 metals, its plasma frequencies missed the measured ones by 13% in the median and were mostly too high, most of all in the magnets Fe and FeSn, at 1.7 and 2.6 times the measured."}, "notes": ["BoltzTraP2 interpolated the bands from 13221 irreducible k-points. The sums over the Fermi surface are at 300 K, without spin–orbit coupling. The plasma frequency is Drude's, unscreened. All electrons are taken to have one mean free path λ, which isn't calculated. Correlations that make electrons heavier are left out."], "caution": "Some of these results are doubtful; see the notes after them.", "structure": {"cell": {"a": 4.551, "b": 4.472, "c": 8.988, "beta": 92.85}, "sites": [["Sr", "2e", 0.2401, 0.25, 0.3316], ["Sb", "2e", 0.2887, 0.25, 0.9614], ["As", "2e", 0.2621, 0.25, 0.6758]], "relaxed_in": "r²SCAN+rVV10", "starting_structure": "a calculated one from the Alexandria database"}, "values": {"plasma_frequency_eV": 0.77, "rms_fermi_velocity_1e5_m_per_s": 6.04, "resistivity_times_mean_free_path_1e-16_ohm_m2": 552, "lowest_plasma_frequency_eV": 0.27, "highest_plasma_frequency_eV": 1.16, "resistivity_times_mean_free_path_along_best_axis_1e-16_ohm_m2": 265, "resistivity_times_mean_free_path_along_worst_axis_1e-16_ohm_m2": null}, "ground_state": {"method": "r²SCAN+rVV10", "program": "dft", "energy_above_hull_meV_per_atom": 18, "magnetic_order": "none"}, "notes_on_the_results": {"notes": ["The plasma frequency is 1.16 eV along b, 0.59 normal to the bc plane and 0.27 along c, with a root mean square of 0.77. On their own k-mesh, these sums have 0.019 states per eV and atom at the Fermi level.", "The resistivity times λ is 265 × 10⁻¹⁶ Ω m² along b, 741 normal to the bc plane and 3200 along c, with a harmonic mean of 552. A product of over 999 isn't given as a value, since it is only rough, and the k-mesh's noise can make it far too low.", "These figures aren't quite converged: between the two densest k-meshes that were used, the lowest, the middle and the highest plasma frequency differ by 0.01, 0.01 and 0.06 eV, and their root mean square by 5%.", "In this method it has few carriers, whose number rests on a slight overlap of the bands, so these figures are only rough.", "The remaining notes are on the crystal's structure and ground state.", "The crystal lies 18 meV per atom above another structure of this formula, one from Alexandria in space group P2_1/m too but with its atoms arranged differently."]}, "run_times": {"this_property": ["r²SCAN+rVV10 single point with band energies, 16 runs (6 atoms, 147 k-points): from 7 s (bands at 128 k-points) to 64 s (bands at 3,161 k-points) on 16 vCPUs, summing to 6.5 min.", "BoltzTraP2, band interpolation and Boltzmann transport, 4 runs (6 atoms): from 3 s (3 bands, 128 irreducible k-points) to 35 s (4 bands, 2,415 irreducible k-points) on 4 vCPUs (AMD EPYC), summing to 47 s.", "BoltzTraP2, band interpolation and Boltzmann transport, 2 runs (6 atoms, 4 bands): 94 s (6,322 irreducible k-points) and 18 min (13,221 irreducible k-points) on 32 vCPUs (AMD EPYC).", "Together these used 12 vCPU-hours."]}}